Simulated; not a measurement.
{"property": "capture of carriers at a defect's level", "host": "wurtzite ZnO", "formula": "ZnO", "space_group": "P6_3mc", "defect": "C on a site of O", "symbol": "C_O", "level": "(+4/+3)", "series": ["Capture at the levels of C_O in wurtzite ZnO", "Capture at the (+4/+3) level of C_O in wurtzite ZnO, alone and with a neighbouring defect", "Capture at the (+4/+3) level of defects on a site of O in wurtzite ZnO", "Capture at the (+4/+3) level of C on an anion's site, in several hosts"], "method": "Every value is calculated by DFT, and not measured, in our plane-wave PAW DFT code. Each is under its method's name: the screened hybrid HSE06; DD-r²SCAN, which is r²SCAN with a share of 1/ε∞ = 0.229 of unscreened exact exchange; the middle-range hybrid HISS; or plain r²SCAN, whose gap is too narrow. The cell has 140 sites, on r²SCAN's lattice, with one mean-value k-point and smooth cutoffs centred on 510 eV (HSE06 and HISS) and 540 eV (DD-r²SCAN and r²SCAN). Each charge's start came from a search of many sites, shapes and spins in r²SCAN and HSE06. HSE06 relaxed those starts. To find two states that a downhill path joins, one charge's structure is then given the other charge and relaxed. Each method relaxed both states at those spins, and followed each along the line through the minima, with closed shells kept unpolarised. Lower electronic states were searched for at both minima's structures, and not at the other points. The points take a looser SCF tolerance than the default, which moved a test's energy by under 0.2 meV. Where the carrier leaves its orbital on the defect, the difference of the two curves is extended as a straight line. Levels have Kumagai and Oba's correction (Phys. Rev. B 89, 195205), and count from that method's own band edges. The ions beyond the cell are added, as a second vibration that a point charge displaces, to the relaxation energies, Huang–Rhys factors, light, barriers and cross-sections. Cross-sections follow Alkauskas, Yan and Van de Walle (Phys. Rev. B 90, 075202), on each method's anharmonic curves. All take HSE06's electron–phonon coupling with the bands within 26 meV of the edge, uncorrected for the cell's charge, and a point charge's Sommerfeld factor at HSE06's harmonic mean mass. That analysis is by our own code. There is no spin–orbit coupling, dispersion term, vibrational entropy or narrowing of the gap by vibrations.", "lab_check": {"result": "This kind missed most of the marks that were set before it was compared with measurements. Only its levels passed. The figures are HSE06's, mostly for Si, Ge and GaN, and no gate oxide or silicon nitride was checked.", "levels": "Passed in HSE06 and DD-r²SCAN, and missed in the other two. 55 of 57 were found, and missed by 0.13 eV on average (10% of the gap), and by up to 0.67. DD-r²SCAN's missed by 0.13, HISS's by 0.18 and r²SCAN's by 0.28. Differences within a host missed by 0.14 eV, which is 90% of their mean size, though those over 0.2 eV had the right sign in 93% of pairs. The only three in oxides (Ga₂O₃ and ZnO) were all about 0.4 eV too shallow (34 to 71% of their depth). HSE06's gaps of GaN and AlN are 8% too narrow, and the other hybrids' 5 to 16% too wide. Oxides' gaps may be further off.", "relaxation_energies": "Missed. 20 were too large by 0.17 eV on average (53% of the measured mean), as an offset and not a factor, and the other hybrids' were larger still. In GaN about 0.07 eV of that comes from how the measured ones are defined. Changes within a host were good to 28%, and those over 0.1 eV had the right sign in 96% of pairs. Ten phonon energies were 37% too low, largely as they leave out the ions beyond the cell.", "light": "Missed. All 16 energies were too low, by 0.45 eV on average (17%; DD-r²SCAN's missed by 12% and HISS's by 11%) and by up to 1.3 in ZnO, though changes over 0.2 eV within a host all had the right sign. Ten widths in GaN were within 11% on average, but their order was unreliable.", "cross_sections": "Missed badly. 30 of 44 got a value. The 16 that release under three times their relaxation energy were off by a median factor of 10, and by up to 10⁵. The other 14 were off by a median factor of about 6,000, and by up to 10¹⁰ or more, nearly all too low, as were all 7 at attractive centres.", "barriers": "Missed. The cross-sections' own had a value for only 11, which missed by 0.02 eV on average, or as much as their size. Of the 16 classical barriers on the curves, 8 were under 0.1 eV, and the rest were 0.12 to 2.3 eV. So a high barrier or a small cross-section here doesn't show that the real capture is slow."}, "known_error": "A random sample, of 69 levels of 25 defects, was repeated in HSE06 in a cell about twice as large, at one k-point. In gaps over 2 eV the levels moved by 0.3% of the gap on average, the relaxation energies by 1.5% of their mean and the barriers by 5% of theirs. In narrower gaps those were 1.3%, 7% and 27%, the last mostly in a few cases. Cross-sections typically moved under twofold, but at worst by over 10⁵ (in Ge). By the later, fuller set of those repeats, about one in nine distances between the minima, and one in seven Huang–Rhys factors, moved by 10% or more. Searching 26 crossings in all coordinates changed their barriers by about 20% of their mean, and lowered 5 by over 0.1 eV. In a small cell, VASP's HSE06 repeated 172 sums of the two relaxation energies to 0.3% of their mean in the wider gaps, and to 0.5% in the narrower. In one more it ended in another electronic state, and was 55% higher. A barrier that rests on an extended curve is rough. Searching 47 defects again, with three times the random moves, found a state that was over 0.1 eV lower at 5 of their 154 stable charges (3%), all in oxides.", "definitions": "Q is the mass-weighted distance along the straight line from the higher charge's minimum (x = 0) to the lower's (x = 1). A charge's relaxation energy is its energy at the other's structure above its own minimum. Its phonon energy is from the cell's curvature along Q about that minimum, and its Huang–Rhys factor counts the phonons in its relaxation. A barrier on the curves is the least classical energy at which the two states meet, with the carrier at its band's edge. Tunnelling or a crossing off the line can make a real activation energy far lower, and a repulsive centre's field adds to it. Marcus's is (released − λ)²/4λ, for the mean relaxation energy λ, where the two are within twofold. A capture is inverted if it releases more than the final charge's relaxation energy. Light's energies are vertical ones, between the level and that band's edge. They're given where they lie in the gap and both charges keep the carrier on the defect, and don't show that it glows. A width is at half height, for a Gaussian. It takes one vibration along the line for all those in the cell, and so is narrower than they would give wherever soft and stiff ones both take part. A cross-section is for direct capture by many phonons alone, into one final structure, and is the coefficient over √(3kT/m), with the density-of-states mass. It leaves out capture through excited or hydrogen-like states, other vibrations, Auger capture and light, so a real one can be far larger. The carrier is taken to be in its band, though many oxides trap holes by themselves. A host's atom between the sites, with an empty site beside it, has sometimes just swung aside by about 1 Å, with its bonds whole. A small v is a vacancy.", "notes_with_values_in_HSE06_unless_they_name_another_method": ["Some of these results are doubtful; see the notes after them."], "band_gap_eV": {"HSE06": 2.54, "DD-r²SCAN": 3.35, "HISS": 3.46, "r²SCAN": 1.26}, "level_above_valence_band_eV": {"HSE06": 1.33, "DD-r²SCAN": 1.81, "HISS": 1.95, "r²SCAN": 0.33}, "distance_between_the_minima_u½Å": {"HSE06": 6.43, "DD-r²SCAN": 6.56, "HISS": 6.3, "r²SCAN": 6.69}, "longest_move_of_an_atom_Å": {"HSE06": 0.4, "DD-r²SCAN": 0.39, "HISS": 0.38, "r²SCAN": 0.44}, "part_of_each_relaxation_energy_from_ions_beyond_the_cell_eV": 0.21, "states": [{"charge": 4, "net_spin_μB": 0, "structure_in_HSE06": "One Zn lies between the sites, with 2 O at 1.89 to 1.94 Å, 1 C at 1.93 Å and 1 Zn at 2.67 Å. One C lies 0.81 Å from a 4-fold site of Zn, with 2 O at 1.27 to 1.28 Å and 1 Zn at 1.93 Å. A 4-fold site of O is empty, 1.68 Å from the Zn and 2.27 Å from the C. Those two atoms are 1.93 Å apart. Of the host's other atoms, these have drawn apart: O–Zn from 1.98 to 2.75 Å, Zn–O from 1.98 to 3.10 Å and Zn–O from 1.97 to 2.64 Å.", "relaxation_energy_eV": {"HSE06": 1.18, "DD-r²SCAN": 1.27, "HISS": 1.36, "r²SCAN": 0.99}, "phonon_energy_meV": {"HSE06": 15, "DD-r²SCAN": 16, "HISS": 17, "r²SCAN": 15}, "Huang_Rhys_factor": {"HSE06": 66.0, "DD-r²SCAN": 70.0, "HISS": 72.0, "r²SCAN": 57.0}}, {"charge": 3, "net_spin_μB": 1, "structure_in_HSE06": "One Zn lies between the sites, with 2 O at 1.94 to 2.23 Å, 1 C at 1.97 Å and 3 Zn at 2.60 to 2.75 Å. One C lies 0.81 Å from a 4-fold site of Zn, with 2 O at 1.28 Å and 1 Zn at 1.97 Å. A 4-fold site of O is empty, 1.43 Å from the Zn and 2.34 Å from the C. Those two atoms are 1.97 Å apart. Of the host's other atoms, these have drawn apart: Zn–O from 1.98 to 2.91 Å and Zn–O from 1.97 to 2.64 Å.", "relaxation_is_a_rough_one_from_an_extended_curve_in": "HSE06, DD-r²SCAN, HISS and r²SCAN", "relaxation_energy_eV": {"HSE06": 1.13, "DD-r²SCAN": 1.08, "HISS": 1.16, "r²SCAN": 1.0}, "phonon_energy_meV": {"HSE06": 16, "DD-r²SCAN": 16, "HISS": 17, "r²SCAN": 15}, "Huang_Rhys_factor": {"HSE06": 61.0, "DD-r²SCAN": 57.0, "HISS": 59.0, "r²SCAN": 55.0}}], "electron_capture": {"reaction": "C_O(+4) + e⁻ → C_O(+3)", "centre": "attractive", "energy_released_eV": {"HSE06": 1.22, "DD-r²SCAN": 1.54, "HISS": 1.52, "r²SCAN": 0.93}, "barrier_rests_on_an_extended_curve_in": "HSE06, DD-r²SCAN, HISS and r²SCAN", "barrier_on_the_curves_eV": {"HSE06": 0.0, "DD-r²SCAN": 0.07, "HISS": 0.04, "r²SCAN": 0.0}, "Marcus's_barrier_eV": {"HSE06": 0.0, "DD-r²SCAN": 0.03, "HISS": 0.01, "r²SCAN": 0.0}, "absorbed_light_that_frees_the_carrier_eV": {"HSE06": 2.39, "DD-r²SCAN": 2.81, "HISS": 2.87}, "doubts_on_the_cross_section": "A value over 1.7e-13 cm² passes what s-wave scattering allows at 300 K, so it only shows that the capture is very fast.", "direct_multiphonon_cross_section_at_300_K_cm²": {"HSE06": 1.2e-11, "DD-r²SCAN": 1.8e-12, "HISS": 4.4e-12, "r²SCAN": 1.4e-11}, "its_range_among_the_hybrids_in_decades": 0.8, "in_HSE06": {"coupling_eV_per_u½Å": 0.086, "coupling_taken_at": "C_O(+3)", "Sommerfeld_factor_at_300_K": 36.0, "coefficient_at_300_K_cm³_per_s": 0.00029, "cross_section_cm²": {"150 K": 2.8e-11, "450 K": 7e-12}, "its_activation_energy_near_300_K_eV": -0.03}}, "hole_capture": {"reaction": "C_O(+3) + h⁺ → C_O(+4)", "centre": "repulsive", "energy_released_eV": {"HSE06": 1.33, "DD-r²SCAN": 1.81, "HISS": 1.95, "r²SCAN": 0.33}, "barrier_on_the_curves_eV": {"HSE06": 0.01, "DD-r²SCAN": 0.08, "HISS": 0.08}, "Marcus's_barrier_eV": {"HSE06": 0.01, "DD-r²SCAN": 0.09, "HISS": 0.09, "r²SCAN": 0.11}, "emitted_light_eV": {"HSE06": 0.15, "DD-r²SCAN": 0.54, "HISS": 0.59}, "its_width_at_0_K_eV": {"DD-r²SCAN": 0.39, "HISS": 0.41}, "no_cross_section": "No usable electron–phonon coupling was obtained."}, "agreement_between_methods": {"the_level_lies": {"in the gap's upper half": "HSE06, DD-r²SCAN and HISS", "in the gap's lower half": "r²SCAN"}, "the_lower_barrier_on_the_curves_is": {"neither, within 0.05 eV or both too high": "HSE06, DD-r²SCAN and HISS", "the electron's": "r²SCAN"}, "the_electron's_capture_is": {"inverted": "HSE06, DD-r²SCAN and HISS", "not inverted": "r²SCAN"}, "the_hole's_capture_is": {"inverted": "HSE06, DD-r²SCAN and HISS", "not inverted": "r²SCAN"}, "range_of_λ_among_the_hybrids_as_percent_of_its_mean": 9}, "atoms_in_HSE06": {"orbital_that_takes_the_carrier": "By Löwdin's projections at x = 0.5 and one k-point, which can make like atoms differ, it has 22% on Zn1 (mostly s), 15% on Zn3 (mostly s), 11% on C1 (mostly s) and 7% on Zn4 (mostly s), and 7% on the half of the atoms that is furthest from the defect.", "bonds_and_near_distances_that_change_most_Å_from_+4_to_+3": ["Zn1–Zn3 3.258 → 2.689", "O4–Zn5 2.753 → 2.265", "Zn4–O6 2.276 → 2.752", "Zn1–Zn4 2.935 → 2.600", "Zn1–O4 1.937 → 2.225", "Zn6–O6 2.132 → 2.035"], "columns": "atom | place at x = 0, in Å from the defect's middle | move to x = 1, in Å | moments at x = 0 and 1, in μB | Bader charges likewise", "nearest_atoms": ["Zn1 | 0.63 -0.26 -0.64 | -0.20 -0.20 0.09 | 0.00 0.23 | 1.09 0.76", "C1 | 0.33 0.86 0.90 | 0.08 0.08 -0.07 | 0.00 0.10 | 1.35 1.34", "O1 | 0.41 0.64 2.15 | 0.07 0.09 -0.07 | 0.00 0.02 | -1.29 -1.29", "O2 | 0.56 2.03 0.42 | 0.05 0.08 -0.09 | 0.00 0.03 | -1.29 -1.30", "O3 | 2.45 -0.79 -0.46 | -0.10 0.02 0.03 | 0.00 0.01 | -1.29 -1.29", "O4 | 0.64 0.22 -2.51 | -0.01 0.02 -0.14 | 0.00 0.04 | -1.29 -1.29", "Zn2 | -2.90 0.55 0.49 | 0.13 -0.10 -0.07 | 0.00 0.04 | 1.27 1.24", "Zn3 | -0.97 -2.88 0.47 | 0.00 0.28 -0.16 | 0.00 0.15 | 1.25 1.11", "Zn4 | -1.04 -0.65 -3.02 | -0.07 -0.08 0.39 | 0.00 0.10 | 1.28 1.18", "O5 | 0.67 -3.37 -0.32 | 0.00 -0.06 0.01 | 0.00 0.05 | -1.29 -1.29", "Zn5 | 0.69 0.31 -5.26 | -0.03 -0.03 0.35 | 0.00 0.00 | 1.29 1.30", "O6 | -1.00 -0.61 -5.30 | 0.01 -0.01 -0.08 | 0.00 0.00 | -1.31 -1.31", "Zn6 | -1.02 -0.61 -7.43 | 0.04 0.02 0.01 | 0.00 0.00 | 1.31 1.31"]}, "curves_in_HSE06": {"columns": "x | Q in u½Å | the cell's energy in eV above its own minimum, of C_O(+4) | of C_O(+3). Brackets mark a point that the curve leaves out, as one charge's electrons are changing their state there or before it, and a dash one that wasn't obtained.", "points": ["-1.18 | -7.58 | 2.669 | (3.404)", "-0.93 | -5.98 | 1.454 | (2.204)", "-0.66 | -4.24 | 0.646 | (1.405)", "-0.36 | -2.34 | 0.175 | (0.929)", "0.00 | 0.00 | 0.000 | (0.663)", "0.25 | 1.61 | 0.068 | (0.479)", "0.50 | 3.21 | 0.258 | 0.250", "0.75 | 4.82 | 0.558 | 0.070", "1.00 | 6.43 | 0.970 | 0.000", "1.36 | 8.76 | 1.804 | 0.193", "1.62 | 10.44 | 2.644 | 0.647", "1.87 | 12.04 | (3.738) | 1.463", "2.10 | 13.47 | (5.103) | 2.685"]}, "host_crystal": {"primitive_cell_Å": ["3.2354 0.0000 0.0000", "-1.6177 2.8020 0.0000", "0.0000 0.0000 5.2115"], "supercell_matrix": [[2, 4, -1], [1, -3, -1], [-4, -3, -1]], "nearest_image_Å": 12.4, "means_over_directions_in_r²SCAN": {"optical_permittivity": 4.36, "static_permittivity": 9.08, "mean_longitudinal_optical_phonon_meV": 70}, "masses_of_one_band_and_valley_in_HSE06": {"electron": {"density_of_states": 0.25, "harmonic_mean": 0.25}, "hole": {"density_of_states": 1.7, "harmonic_mean": 0.7}}}, "notes_on_the_results": {"notes_with_values_in_HSE06_unless_they_name_another_method": ["The search for starts, in HSE06 or r²SCAN, met a state well under its own lowest C_O(+4), at this charge or another, in which the host had rearranged further or another defect had formed. That state wasn't taken as a start.", "C_O(+3) is never the lowest charge (a negative U), by at least 0.16 eV: +4 and +2 are equal at 1.17 eV from the valence band's edge.", "In HSE06, DD-r²SCAN, HISS and r²SCAN the charge correction of C_O(+4) is large or fits poorly, so the level is less sure."]}, "run_times": ["HSE06 relaxation and search for lower electronic states in our DFT code, 3 runs (140 atoms): 19 to 27 s each on one H100.", "HSE06 in our DFT code: both charges' relaxations, the points of both curves, and the searches for lower electronic states (140 atoms): 147 s on one H100.", "HSE06 relaxation of the perfect supercell, and band edges in the primitive cell, in our DFT code (140 atoms): 13 s on one H200.", "HSE06 electron–phonon couplings with the band edges in our DFT code (140 atoms): 76 s on one H100.", "DD-r²SCAN in our DFT code: both charges' relaxations, the points of both curves, and the searches for lower electronic states (140 atoms): 189 s on one H100.", "DD-r²SCAN relaxation of the perfect supercell, and band edges in the primitive cell, in our DFT code (140 atoms): 17 s on one H200.", "HISS in our DFT code: both charges' relaxations, the points of both curves, and the searches for lower electronic states (140 atoms): 232 s on one H100.", "HISS relaxation of the perfect supercell, and band edges in the primitive cell, in our DFT code (140 atoms): 26 s on one H200.", "r²SCAN in our DFT code: both charges' relaxations, the points of both curves, and the searches for lower electronic states (140 atoms): 705 s on 32 vCPUs (AMD EPYC 9755).", "r²SCAN relaxation of the perfect supercell, and band edges in the primitive cell, in our DFT code (140 atoms): 12 s on 32 vCPUs (AMD EPYC)."]}